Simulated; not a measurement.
{"formula": "La2Au6In", "space_group": "P-3m1", "property": "plasma frequency and Fermi velocity", "method": {"name": "r²SCAN", "program": "The DFT code and BoltzTraP2 26.3.1", "known_error": "In our tests on 28 metals, its plasma frequencies missed the measured ones by 13% in the median and were mostly too high, most of all in the magnets Fe and FeSn, at 1.7 and 2.6 times the measured."}, "notes": ["BoltzTraP2 interpolated the bands from 891 irreducible k-points. The sums over the Fermi surface are at 300 K, without spin–orbit coupling. The plasma frequency is Drude's, unscreened. All electrons are taken to have one mean free path λ, which isn't calculated. Correlations that make electrons heavier are left out."], "values": {"plasma_frequency_eV": 4.32, "rms_fermi_velocity_1e5_m_per_s": 5.94, "resistivity_times_mean_free_path_1e-16_ohm_m2": 17.6, "lowest_plasma_frequency_eV": 3.93, "highest_plasma_frequency_eV": 4.5, "resistivity_times_mean_free_path_along_best_axis_1e-16_ohm_m2": 17.1, "resistivity_times_mean_free_path_along_worst_axis_1e-16_ohm_m2": 18.6}, "structure": {"cell": {"a": 6.467, "c": 5.629}, "sites": [["La", "2d", "1/3", "2/3", 0.1689], ["Au", "6i", 0.186, 0.814, 0.6756], ["In", "1a", 0, 0, 0]], "relaxed_in": "r²SCAN", "starting_structure": "a calculated one from the Alexandria database"}, "ground_state": {"method": "r²SCAN", "program": "dft", "energy_above_hull_meV_per_atom": 42, "magnetic_order": "none"}, "notes_on_the_results": {"notes": ["The plasma frequency is 4.50 eV in the ab plane and 3.93 along c, with a root mean square of 4.32. On their own k-mesh, these sums have 0.46 states per eV and atom at the Fermi level.", "The resistivity times λ is 17.1 × 10⁻¹⁶ Ω m² in the ab plane and 18.6 along c, with a harmonic mean of 17.6."]}, "run_times": {"this_property": ["r²SCAN single point with band energies (9 atoms, 252 k-points, bands at 52 k-points): 22 s on 4 vCPUs (AMD EPYC).", "r²SCAN single point with band energies, 6 runs (9 atoms, 252 k-points): from 11 s (bands at 138 k-points) to 33 s (bands at 891 k-points) on 16 vCPUs (AMD EPYC), summing to 2.0 min.", "BoltzTraP2, band interpolation and Boltzmann transport, 4 runs (9 atoms, 6 bands): from 6 s (52 irreducible k-points) to 15 s (891 irreducible k-points) on 4 vCPUs (AMD EPYC), summing to 38 s.", "Together these used 37 vCPU-minutes."]}}